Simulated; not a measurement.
{"formula": "K2NaMnBr5", "space_group": "Cmc2_1", "property": "band gap", "method": {"name": "HSE06, without phonons or spin–orbit coupling", "program": "dft"}, "notes": ["Whether the gap is direct is judged in the zone of the magnetic cell, which is twice as large as the crystal's primitive cell and folds its bands.", "Excitations within a partly filled d shell can absorb light far below this gap.", "The remaining notes are on the crystal's structure and ground state.", "r²SCAN+U+rVV10 can choose the wrong magnetic order, or give one to a crystal that really has none."], "caution": "The crystal's structure or ground state is in some doubt; see the notes after the results.", "structure": {"cell": {"a": 4.324, "b": 18.082, "c": 13.677}, "sites": [["K", "4a", 0, 0.1103, 0], ["K", "4a", 0, 0.151, 0.3781], ["Na", "4a", 0, 0.2127, 0.6686], ["Mn", "4a", 0, 0.4734, 0.2458], ["Br", "4a", 0, 0.0474, 0.6454], ["Br", "4a", 0, 0.2828, 0.0295], ["Br", "4a", 0, 0.3306, 0.3109], ["Br", "4a", 0, 0.3785, 0.6906], ["Br", "4a", 0, 0.5147, 0.4217]], "relaxed_in": "r²SCAN+U+rVV10 (U = 1.7 eV on Mn)", "starting_structure": "a calculated one from the Alexandria database"}, "values": {"band_gap_eV": 4.77, "gap_type": "indirect", "least_direct_gap_eV": 4.8, "sizes_of_the_largest_moments_within_atomic_spheres_μB": {"Mn": 4.46}}, "ground_state": {"method": "r²SCAN+U+rVV10", "program": "dft", "energy_above_hull_meV_per_atom": 29, "band_gap_eV": 4.09, "magnetic_order": "antiferromagnetic"}, "notes_on_the_results": {"notes": ["The remaining notes are on the crystal's structure and ground state.", "The crystal's relaxation moved far from the starting structure."], "on_the_method": {"known_error": "We have no test on such salts of divalent manganese, and in our tests on ten ionic halides without moments, to which it gave 4 to 6 eV, HSE06 was 1.1 to 2.6 eV narrower than the measured band gap."}}, "run_times": {"this_property": ["HSE06 single point with band energies (36 atoms, 6 k-points, bands at 6 k-points, spin-polarised): 2.3 min on 32 vCPUs (Intel Xeon)."]}}